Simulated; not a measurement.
{"formula": "Hg2CdZnS4", "space_group": "I-42m", "property": "point defect", "of": {"defect": "In on Cd's site"}, "method": {"name": "DD-RSH-CAM supercell at one k-point, with the atoms held where r²SCAN left them after a search in PBEsol, and corrected for its size", "program": "VASP 6.6.1, with our DFT code for the band gap and the permittivities, and pydefect 0.10.1 for the correction", "known_error": "Seventeen donors' levels were 0.19 eV from measured ones on average, but the six deeper than 0.1 eV were 0.4 off and the worst 1.7."}, "notes": ["Charges from +1 to −1 were calculated, in a supercell of 48 atoms whose images lie 10.8 Å apart. There, at one mean-value k-point, away from Γ, VASP relaxed ten defect structures with PBEsol, and then, with r²SCAN, the best at each charge that the defect held. A relaxation stops, often at its first step in the second functional, once it is predicted to gain under 4 meV more in the first or 8 meV in the second, and that gain is counted. One that runs out of steps may have up to 50 meV left. The size correction (after Kumagai and Oba) uses a static permittivity of 12.9 to 16.5 by axis.", "Only the nearest neighbours are listed, so longer bonds may be left out.", "A shallow level's depth isn't the hybrid's own, since the model takes its mass and permittivity from the study in r²SCAN."], "caution": "The crystal's structure or ground state is in some doubt; see the notes after the results.", "structure": {"cell": {"a": 5.783, "c": 11.514}, "sites": [["Hg", "4d", 0, 0.5, 0.25], ["Cd", "2a", 0, 0, 0], ["Zn", "2b", 0, 0, 0.5], ["S", "8i", 0.2349, 0.2349, 0.3835]], "relaxed_in": "r²SCAN", "starting_structure": "a calculated one from the Alexandria database"}, "values": {"host_band_gap_eV": 1.73, "stable_charges": [1, 0], "transition_levels": [{"charges": "+1/0", "above_valence_band_eV": 1.73, "below_conduction_band_eV": 0.0, "kind": "shallow donor"}]}, "ground_state": {"method": "r²SCAN", "program": "our DFT code", "energy_above_hull_meV_per_atom": 24, "magnetic_order": "none"}, "repeats": [{"of": "the study of a defect in DD-RSH-CAM", "report": ["Our DFT code repeated one DD-RSH-CAM run for each charge that counts, on the structure that was picked from VASP's runs, with its own PAW files. Counting from the valence-band top, it has (+1/0) shallow, under 0.01 eV from the conduction-band bottom by a hydrogen-like model (shallow, under 0.01 eV from the conduction-band bottom by a hydrogen-like model). VASP's values are in brackets. Any hydrogen-like estimate comes from our DFT code's own mass. The gap, the step from the supercell's k-point to the true valence-band top and the permittivity weren't repeated. Our DFT code's orbitals weren't examined, so VASP's runs decide which states count. A shallow level is a hydrogen-like estimate, and the search for a deeper state wasn't repeated.", "VASP finds no acceptor level, and the states that our DFT code repeated give none."], "run_times": {"this_calculation": ["Our DFT code, DD-RSH-CAM single point, 3 runs (48 atoms, 1 k-point): from 4.6 min to 8.1 min (spin-polarised) on 16 vCPUs (AMD EPYC), summing to 18 min.", "pydefect, finite-size charge corrections: 2 s on 4 vCPUs (Intel Xeon).", "Our DFT code, r²SCAN single point with band energies (8 atoms, 5×5×5 k-mesh, bands at 26 k-points): 11 s on 4 vCPUs (AMD EPYC).", "Together these used 4.8 vCPU-hours."]}}], "notes_on_the_results": {"notes": ["VASP then ran DD-RSH-CAM on two of the defect's structures and on the perfect cell, with the atoms held. Those are the states that were stable in r²SCAN or might become so, and the hybrid hasn't tested any other charge. The valence-band top is the perfect cell's highest level, moved by r²SCAN's step from its k-point to the true top, and the gap of 1.7 eV is DD-RSH-CAM's by our DFT code. These values leave out spin–orbit coupling, which hardly changes the ground state's gap. DD-RSH-CAM's share of exact exchange falls from 100% at short range to 14% at long range, which is the inverse of the crystal's electronic permittivity, and is half way between at 0.4 Å.", "As the Fermi level rises through the gap, the defect's charge goes from +1 to 0. (+1/0) is shallow: no deeper state of its electron was found, and a hydrogen-like model with a calculated band mass of 0.12 free-electron masses binds it by under 0.01 eV. No negative state was found to be stable in the gap.", "Counting from the valence-band top, the study from r²SCAN's energies, in HSE06's gap of 1.4 eV, has (+1/0) shallow, under 0.01 eV from the conduction-band bottom by a hydrogen-like model.", "At a charge of +1, it has 4 S at 2.50 Å, where Cd had 4 S at 2.55 Å.", "At a charge of −1 the extra electrons spread widely from each of the search's usual starting structures that settled in PBEsol, whose conduction band lies too low. So three distorted starting structures were relaxed again at a k-point where that band lies 0.68 eV higher. The lowest structure that kept those electrons localised was relaxed in r²SCAN at the usual k-point, and kept them there too.", "The remaining notes are on the crystal's structure and ground state.", "Without spin–orbit coupling, a narrow gap in r²SCAN of a compound of Sb, Te, Hg or Tl can be too wide as well as too narrow."]}, "run_times": {"this_property": ["Our DFT code, r²SCAN DFPT permittivity and Born charges with their ground state (8 atoms, 200 k-points, further k-points of its own for the field's response): 29 s on 16 vCPUs (AMD EPYC).", "Our DFT code, RPA@r²SCAN dielectric matrix at one q-point with its ground state (8 atoms, 4 k-points, 803 empty bands, 150 eV screening cutoff): 15 s on 16 vCPUs (AMD EPYC).", "Our DFT code, DD-RSH-CAM single point (8 atoms, 75 k-points): 52 s on 16 vCPUs (AMD EPYC).", "Our DFT code, HSE06 single point (8 atoms, 75 k-points): 32 s on 16 vCPUs (AMD EPYC).", "Our DFT code, r²SCAN single point with band energies (8 atoms, 5×5×5 k-mesh, bands at 4 k-points): 8 s on 4 vCPUs (AMD EPYC).", "Our DFT code, r²SCAN DFPT Γ-point phonons, permittivity and Born charges with their ground state (8 atoms, 200 k-points, further k-points of its own for the field's response): 52 s on 16 vCPUs (AMD EPYC).", "pydefect, finite-size charge corrections, 11 runs: 2 to 3 s each on 4 vCPUs (AMD EPYC), summing to 31 s.", "Its runs, timed or not, include those on the perfect crystal, and the semilocal search for the defect's structures."]}}